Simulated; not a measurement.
{"formula": "TlBF4", "space_group": "Pnma", "property": "Seebeck coefficient against doping and temperature", "of": {"carriers": "electrons"}, "method": {"name": "Boltzmann equation at a constant relaxation time, on r²SCAN's bands with spin–orbit coupling", "program": "The DFT code and BoltzTraP2 26.3.1", "known_error": "In our only tests with gaps over 1 eV in r²SCAN, on three oxides and TiCoSb, whose gaps reach 2.2 eV, it fell short of all 14 measured coefficients, typically by a third. Our checks add no k-points between the lines that a note describes, so a value can occasionally be off by several times what they show, above all where many bands cross near an edge, as in a supercell."}, "notes": ["Each mass is that of one parabolic band with as many electrons and the same conductivity or Seebeck coefficient.", "The values without an axis are for grains of all orientations side by side.", "While one sign of carrier conducts, the coefficient depends on how the relaxation time changes with energy, and not on its length. The second set of values has scattering in proportion to the density of states, which in doped crystals missed measurements by more, nearly always falling short, and sometimes had the wrong sign.", "The highest power factor is sought among the dopings of 10¹⁷ to 10²¹ per cm³ that give the coefficient the carriers' own sign, and leave the Fermi level within 0.5 eV of the gap.", "Doping only moves the Fermi level in the static crystal's bands, which is crude at 10²¹ per cm³. Phonon drag and polarons are left out, and whether the crystal can be so doped or so heated isn't calculated.", "The remaining notes are on the crystal's structure and ground state.", "Without spin–orbit coupling, the gap in r²SCAN of a halide of Tl or Pb is typically about 10% too narrow.", "With spin–orbit coupling a gap in r²SCAN is usually too narrow, so it needn't be nearer the real one than the gap without."], "structure": {"cell": {"a": 9.136, "b": 5.56, "c": 7.265}, "sites": [["Tl", "4c", 0.1839, 0.25, 0.1653], ["B", "4c", 0.0655, 0.25, 0.6914], ["F", "4c", 0.1807, 0.25, 0.5641], ["F", "4c", 0.4305, 0.25, 0.8968], ["F", "8d", 0.0778, 0.0444, 0.8044]], "relaxed_in": "r²SCAN", "starting_structure": "a measured one from the Crystallography Open Database"}, "values": {"net_doping_per_cm3": [1e+18, 1e+19, 1e+20, 1e+21], "seebeck_coefficient_microvolt_per_K": {"300 K": [-549, -352, -168, -58], "600 K": [-647, -449, -257, -99], "900 K": [-704, -505, -310, -131]}, "seebeck_coefficient_with_scattering_by_density_of_states_microvolt_per_K": {"300 K": [-500, -304, -124, -3], "600 K": [-583, -385, -192, -28], "900 K": [-635, -437, -241, -60]}, "seebeck_coefficient_by_axis_microvolt_per_K": {"a": {"300 K": [-549, -352, -168, -60], "600 K": [-648, -450, -258, -101], "900 K": [-705, -507, -311, -133]}, "b": {"300 K": [-549, -352, -168, -57], "600 K": [-645, -447, -255, -93], "900 K": [-699, -501, -305, -124]}, "c": {"300 K": [-550, -353, -169, -58], "600 K": [-649, -451, -258, -103], "900 K": [-707, -509, -313, -136]}}, "conductivity_over_relaxation_time_1e18_per_ohm_m_s": {"300 K": [0.028, 0.28, 2.8, 23], "600 K": [0.025, 0.25, 2.4, 20], "900 K": [0.02, 0.2, 2.0, 16]}, "conductivity_over_relaxation_time_by_axis_1e18_per_ohm_m_s": {"a": {"300 K": [0.022, 0.22, 2.2, 18], "600 K": [0.02, 0.2, 1.9, 16], "900 K": [0.016, 0.16, 1.6, 13]}, "b": {"300 K": [0.032, 0.32, 3.1, 26], "600 K": [0.029, 0.29, 2.8, 22], "900 K": [0.023, 0.23, 2.2, 17]}, "c": {"300 K": [0.03, 0.3, 2.9, 24], "600 K": [0.027, 0.27, 2.6, 21], "900 K": [0.022, 0.22, 2.1, 17]}}, "fermi_level_above_the_conduction_band_bottom_eV": {"300 K": [-0.1, -0.04, 0.04, 0.2], "600 K": [-0.26, -0.14, -0.01, 0.17], "900 K": [-0.45, -0.27, -0.09, 0.13]}, "conductivity_mass_in_electron_masses": {"300 K": [1.0, 1.0, 1.0, 1.2], "600 K": [1.1, 1.1, 1.2, 1.4], "900 K": [1.4, 1.4, 1.4, 1.8]}, "seebeck_mass_in_electron_masses": {"300 K": [1.5, 1.5, 1.6, 2.0], "600 K": [1.6, 1.6, 1.7, 1.8], "900 K": [1.7, 1.7, 1.7, 1.7]}, "highest_power_factor_over_relaxation_time_1e10_W_per_m_K2_s": {"300 K": 8.1, "600 K": 22, "900 K": 29}, "doping_at_that_power_factor_per_cm3": {"300 K": 2e+20, "600 K": 5e+20, "900 K": 6e+20}, "seebeck_coefficient_at_that_power_factor_microvolt_per_K": {"300 K": -130, "600 K": -145, "900 K": -172}, "gap_of_these_bands_eV": 5.81}, "ground_state": {"method": "r²SCAN", "program": "dft", "energy_above_hull_meV_per_atom": 0, "magnetic_order": "none"}, "notes_on_the_results": {"notes": ["The bands have a gap of 5.81 eV, against a gap of 6.13 eV without spin–orbit coupling.", "Within 0.3 eV of their bottom, the conduction bands have minima at the zone-boundary point k = (0, 0.5, 0.5) (one valley, shared by 2 bands) and at a point near k = (0, 0, 0.27) (2 valleys, 0.19 eV higher). Here k is in the reciprocal axes of the conventional cell. Valleys with a barrier of under 15 meV between them count as one. Where two bands cross, the interpolation can make the crossing look like a valley.", "The sums count the calculated bands' states within 1.2 eV of the band edges, with BoltzTraP2's limit on the Fermi function's argument (fd._FD_XMAX) set to 60. For the second set, our script finds the mean squared velocity at each energy in bins of 0.005 meV, on up to eight randomly shifted k-meshes.", "BoltzTraP2 interpolated the bands from 585 k-points that symmetry leaves distinct, and misses further points near the edges by about 2 meV. The crystal's lattice planes lie up to 9.1 Å apart, so each k-point near a band edge was put on a line of 16 across the zone, at right angles to those planes. As a check, the sums were repeated with lines of half as many, and with a Fourier series that is smoother from one line to the next, each time with other random shifts. That changes the given tables of Seebeck coefficients and conductivities by 3% or less, with a coefficient's size taken as at least 86 μV/K and at most 500."]}, "run_times": {"this_property": ["r²SCAN+SOC single point with band energies, 3 runs (24 atoms, 24 k-points): from 13 s (bands at 4 k-points) to 67 s (bands at 135 k-points) on 16 vCPUs (Intel Xeon), summing to 1.7 min.", "r²SCAN+SOC single point with band energies, 3 runs (24 atoms, 24 k-points, bands at 154 k-points): 2.1 to 3.4 min each on 16 vCPUs (Intel Xeon), summing to 8.2 min.", "BoltzTraP2, band interpolation and Boltzmann transport, 3 runs (24 atoms, 8 bands): from 13 s (585 irreducible k-points) to 16 s (323 irreducible k-points) on 4 vCPUs (Intel Xeon), summing to 43 s.", "BoltzTraP2, band interpolation and search for valleys (24 atoms, 8 bands, 129 irreducible k-points): 3 s on 4 vCPUs (AMD EPYC).", "Together these used 2.7 vCPU-hours."]}}